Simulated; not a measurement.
{"formula": "Mg2In2SeS4", "space_group": "P-3m1", "property": "refractive index and optical absorption", "method": {"name": "r²SCAN+rVV10 by independent particles, moved to HSE06's gap, without excitons, local fields, phonons or spin–orbit coupling", "program": "dft", "known_error": "In our tests on 54 crystals with direct gaps over 1.2 eV, it missed the refractive index measured below the gap by 3% on average, while Abbe numbers were about a quarter too high, and absorption near the edge was often only half the measured."}, "notes": ["Local fields would lower the index and the absorption most for light polarised perpendicular to its layers. In our tests on four layered semiconductors, that index less the one within the layers was 0.2 to 0.6 too high, so a large birefringence may be half the real one, and a small one many times too small or of the wrong sign.", "The onsets share the error of HSE06's gap. In our tests on 150 semiconductors to which it gave 1 to 4 eV, HSE06 missed the measured gap by 0.3 eV on average, and was up to about 1 eV too narrow in ionic ones."], "caution": "Some of these results are doubtful; see the notes after them.", "values": {"refractive_index_at_long_wavelengths": 2.39, "electronic_permittivity": 5.72, "refractive_index_at_589_nm": 2.58, "refractive_index_at_589_nm_by_polarisation": {"across c": 2.45, "along c": 2.83}, "birefringence_at_long_wavelengths": 0.184, "birefringence_at_589_nm": 0.377, "abbe_number": null, "onset_of_direct_absorption_at_1_per_μm_eV": 2.15, "onset_above_band_gap_eV": 0.81, "onset_of_direct_absorption_at_10_per_μm_eV": 3.39, "direct_absorption_at_589_nm_per_μm": 0.66, "efficiency_of_an_ideal_solar_cell_0.5_μm_thick_by_direct_absorption_percent": 18.4}, "structure": {"cell": {"a": 3.889, "c": 15.75}, "sites": [["Mg", "2d", "1/3", "2/3", 0.1013], ["In", "2d", "1/3", "2/3", 0.6676], ["Se", "1a", 0, 0, 0], ["S", "2d", "1/3", "2/3", 0.4038], ["S", "2d", "1/3", "2/3", 0.8187]], "relaxed_in": "r²SCAN+rVV10", "starting_structure": "a calculated one, made by putting other elements into a structure from the Materials Project or the Crystallography Open Database and relaxing it with the learned potential PET-OMat"}, "ground_state": {"method": "r²SCAN+rVV10", "program": "dft", "energy_above_hull_meV_per_atom": 55, "magnetic_order": "none"}, "notes_on_the_results": {"notes": ["Every transition is moved up by 0.41 eV, which makes the least direct gap 1.34 eV, as in HSE06. That is also its band gap.", "The transition across r²SCAN+rVV10's least direct gap, at Γ, is weak: its Kane energy 2|p|²/m is 0.62 eV, as a mean over polarisations (0.92 across c and 0.00 along c). That is summed over the 2 transitions within about 0.03 eV of the lowest. The first transition at that point whose mean Kane energy is 1 eV or more lies 0.80 eV higher.", "Direct absorption that is under 1 per μm, but can still matter in a thick piece, begins at the least direct gap of 1.34 eV.", "Some polarisation reaches 1 per μm at 2.14 eV, and at 2.41 eV all of them do, a spread of 0.27 eV. By axis, it is first reached at 2.41 eV across c and 2.14 eV along c.", "Up to 8 eV, the mean ε₂, smoothed, has peaks of 3.3 at 3.8 eV, 9.3 at 5.8 eV and 10 at 7.2 eV.", "Light of 589 nm lies above the direct gap, so the index there is the real part of a complex one, which we haven't tested and which can change fast with the wavelength. The mean index rises by 0.1167 from 656 to 486 nm, for an Abbe number of 13.6, which doesn't count, since the crystal absorbs at or near those wavelengths.", "Sunlight (AM1.5G) offers 35.0 mA/cm² above the band gap of 1.34 eV, of which a film 500 nm thick on a mirror, with no reflection at its front, absorbs 19.5. With only the radiative loss of a perfect absorber with that gap, a film's efficiency would be 18.4%.", "Spin–orbit coupling, which is left out, narrows the least direct gap by 0.14 eV, and may move the onsets by as much.", "The remaining notes are on the crystal's structure and ground state.", "At its size, the gap in r²SCAN+rVV10 is typically 20 to 40% too narrow, by our tests, and can be under half the real one."]}, "run_times": {"this_property": ["HSE06 single point (9 atoms, 98 k-points): 16 s on 16 vCPUs (Intel Xeon).", "r²SCAN+rVV10 single point with independent-particle optics, 2 runs (9 atoms, 225 k-points): 23 s (1 k-point for the optics, 14 empty bands) and 2.9 min (39 empty bands) on 4 vCPUs (AMD EPYC).", "Together these used 18 vCPU-minutes."]}}